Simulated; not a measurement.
{"formula": "CrCoRh4Ga2", "space_group": "P4/mmm", "property": "plasma frequency and Fermi velocity", "method": {"name": "r²SCAN", "program": "The DFT code and BoltzTraP2 26.3.1", "known_error": "In our tests on 28 metals, its plasma frequencies missed the measured ones by 13% in the median and were mostly too high, most of all in the magnets Fe and FeSn, at 1.7 and 2.6 times the measured."}, "notes": ["BoltzTraP2 interpolated the bands from 1152 irreducible k-points. The sums over the Fermi surface are at 300 K, without spin–orbit coupling. The plasma frequency is Drude's, unscreened. All electrons are taken to have one mean free path λ, which isn't calculated. Correlations that make electrons heavier are left out.", "These are the figures of the magnetic order that is given, and can change much with that order.", "The remaining notes are on the crystal's structure and ground state.", "r²SCAN puts the magnetic metals Cr, Fe and Co too low in energy beside many of their compounds, so one that has been made can seem unstable, most of all where that element is among its competing phases.", "r²SCAN can give a metal moments that are too large, or that the real one lacks, and can choose the wrong order."], "structure": {"cell": {"a": 4.212, "c": 5.997}, "sites": [["Cr", "1a", 0, 0, 0], ["Co", "1d", 0.5, 0.5, 0.5], ["Rh", "4i", 0, 0.5, 0.2492], ["Ga", "1b", 0, 0, 0.5], ["Ga", "1c", 0.5, 0.5, 0]], "relaxed_in": "r²SCAN", "starting_structure": "a calculated one from the Open Quantum Materials Database"}, "values": {"plasma_frequency_eV": 2.59, "rms_fermi_velocity_1e5_m_per_s": 3.14, "resistivity_times_mean_free_path_1e-16_ohm_m2": 28.2, "lowest_plasma_frequency_eV": 2.57, "highest_plasma_frequency_eV": 2.6, "resistivity_times_mean_free_path_along_best_axis_1e-16_ohm_m2": 27.2, "resistivity_times_mean_free_path_along_worst_axis_1e-16_ohm_m2": 28.7, "spin_polarisation_of_current_percent": 30}, "ground_state": {"method": "r²SCAN", "program": "dft", "energy_above_hull_meV_per_atom": 10, "magnetic_order": "ferromagnetic"}, "notes_on_the_results": {"notes": ["The plasma frequency is 2.60 eV in the ab plane and 2.57 along c, with a root mean square of 2.59.", "The resistivity times λ is 28.7 × 10⁻¹⁶ Ω m² in the ab plane and 27.2 along c, with a harmonic mean of 28.2.", "The mean plasma frequency is 2.09 eV for the majority spin and 1.53 eV for the minority spin, which add in squares. In these sums the two spins have 0.31 and 0.03 states per eV and atom, with root-mean-square velocities of 2.67 and 5.85 × 10⁵ m/s. With one relaxation time, the current's spin polarisation is 30%, in favour of the majority spin."]}, "run_times": {"this_property": ["r²SCAN single point with band energies, 8 runs (8 atoms, 864 k-points, spin-polarised): from 16 s (bands at 75 k-points) to 28 s (bands at 320 k-points) on 16 vCPUs (AMD EPYC), summing to 2.9 min.", "BoltzTraP2, band interpolation and Boltzmann transport, 4 runs (8 atoms, 14 bands): from 5 s (75 irreducible k-points) to 14 s (1,152 irreducible k-points) on 4 vCPUs (Intel Xeon), summing to 32 s.", "Together these used 48 vCPU-minutes."]}}